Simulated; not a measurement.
{"formula": "CaPdAgSn", "space_group": "F-43m", "property": "optical response and colour of a metal", "method": {"name": "r²SCAN", "program": "dft", "known_error": "In our tests on 21 metals, its reflectance near 633 nm missed the measured one by 4 percentage points in the median, but by 19 to 28 in copper, TiN and AuAl₂, and in an earlier test by 38 in VN."}, "notes": ["The spectrum is that of independent particles, without local fields or spin–orbit coupling. The free electrons' damping isn't calculated, but taken as 0.1 eV. The transitions between bands are smeared by 0.1 eV, and their lifetimes, which would smooth peaks and dips, are left out.", "A reflectance is a flat surface's at normal incidence, and the colour is that of its mirror reflection in daylight. They and ε are means over polarisations. The film is free-standing and has that mean ε, and the sunlight is AM1.5G. The sphere is far smaller than the wavelength, and a value for a range is a mean over photon energy.", "r²SCAN puts the filled d bands of Ag too high, so any transitions from them begin too low, in a true metal by some tenths of an eV.", "The lowest plasmon is taken as the first energy at which ε₁ rises through zero with an ε₂ under 2, or under 5 if that zero is sharp. The strongest peak of energy loss can lie far higher. Over 8 eV ε₁ often grazes zero, so the plasmon can be many eV wide, and another zero could have counted. Its energy hasn't been tested against measurement."], "structure": {"cell": {"a": 6.859}, "sites": [["Ca", "4a", 0, 0, 0], ["Pd", "4c", 0.25, 0.25, 0.25], ["Ag", "4d", 0.75, 0.75, 0.75], ["Sn", "4b", 0.5, 0.5, 0.5]], "relaxed_in": "r²SCAN", "starting_structure": "a calculated one from the Alexandria database"}, "values": {"unscreened_plasma_energy_of_free_electrons_eV": 5.72, "lowest_plasmon_eV": 12.08, "interband_onset_eV": null, "reflectance_percent": {"450 nm": 49, "550 nm": 70, "633 nm": 60, "650 nm": 57}, "permittivity_at_633_nm": {"ε1": -2.9, "ε2": 26}, "interband_ε2": {"0.5 eV": 26, "0.75 eV": 10, "1 eV": 9.1, "1.25 eV": 9.7, "1.5 eV": 13, "2 eV": 26, "3 eV": 6.2, "5 eV": 7.6}, "plasmonic_quality_−ε1/ε2_at_633_nm": 0.11, "colour_CIELAB": {"L*": 85, "a*": -9, "b*": 15, "C*": 17}, "sunlight_absorbed_by_an_opaque_piece_percent": 38, "daylight_through_a_10_nm_film_percent": 27, "absorption_of_a_small_sphere_in_water_um2_per_um3": {"400 to 700 nm": 27, "700 to 1350 nm": 8.3}, "mean_interband_ε2_from_800_to_2500_nm": 12}, "ground_state": {"method": "r²SCAN", "program": "dft", "energy_above_hull_meV_per_atom": 128, "magnetic_order": "none"}, "notes_on_the_results": {"notes": ["The mean ε₁ first rises through zero at 1.46 eV, but with an ε₂ of 13 that is too damped to count as a plasmon. The lowest zero that is sharp, or has little loss, is the plasmon at 12.08 eV.", "Up to 8 eV, the mean ε₂ of the transitions between bands has local peaks of 26 at 2.0 eV and 8.7 at 4.6 eV. It is already over 1 at 0.3 eV, the lowest energy that is looked at, so no onset is given. A clear window, in which it stays under 1 just above the plasmon, is looked for only where the plasmon lies under 5 eV.", "Between 0.5 and 5 eV, a small sphere of it in water absorbs with its most prominent peak at 3.64 eV, where its cross-section for each volume is 52 μm² per μm³ and ε is −0.14 + 5.4i. The sphere's plasmon needs ε₁ near −3.5 and a small ε₂."]}, "run_times": {"this_property": ["r²SCAN single point with independent-particle optics (4 atoms, 9×9×9 k-mesh, 65 bands, k·p interpolation between the k-points): 30 s on 4 vCPUs (AMD EPYC)."]}}